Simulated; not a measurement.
{"formula": "Ca2MgSi2O7", "space_group": "P-42_1m", "property": "the thermal expansion, the Grüneisen parameter, and the volume and bulk modulus when warm", "method": {"name": "quasi-harmonic phonons, starting from the crystal as relaxed in r²SCAN", "program": "The DFT code; the learned potential PET-OMAD; the learned potential PET-MAD; the learned potential PET-OMat", "settings": {"functional": "PBEsol", "axes": true}, "run_in": "PBEsol", "in_general": "Phonons at a few wavevectors are calculated with the crystal pulled and pushed, after relaxing it in the chosen functional. Grüneisen's relation gives the expansion, at the volume of 0 K. Further anharmonicity and magnetic disorder are left out. For 50 simple crystals at 300 K, PBEsol and r²SCAN were typically 5–10% off measurement, and one time in ten a quarter off (Adachi, 2009; Corruccini and Gniewek, 1961; others). The DFT code gives the forces and stresses. Our own scripts take the compliance and the phonons by finite differences, and sum over the modes. Learned potentials, on structures that they relaxed, usually guide the choice of wavevectors and swelling."}, "caution": "Some of these results are doubtful; see the notes after them.", "values": {"mean_linear_thermal_expansion_at_300_K_by_PBEsol_in_10⁻⁶/K": null, "mean_linear_thermal_expansion_from_300_to_1000_K_by_PBEsol_in_10⁻⁶/K": null, "mean_Grüneisen_parameter_at_300_K_by_PBEsol": null, "thermal_pressure_coefficient_at_300_K_by_PBEsol_in_MPa/K": null, "Reuss_bulk_modulus_at_300_K_by_PBEsol_in_GPa": null, "heat_capacity_at_constant_pressure_at_300_K_by_PBEsol_in_J/(K·mol_of_atoms)": null, "volume_at_300_K_with_vibrations_by_PBEsol_in_Å³_per_atom": null, "mean_linear_thermal_expansion_at_300_K_in_the_full_quasi-harmonic_approximation_by_PBEsol_in_10⁻⁶/K": null, "share_of_the_positive_part_of_the_expansion_at_300_K_that_modes_with_a_negative_Grüneisen_parameter_cancel_by_PBEsol_in_%": null, "thermal_expansion_along_a_at_300_K_by_PBEsol_in_10⁻⁶/K": null, "thermal_expansion_along_b_at_300_K_by_PBEsol_in_10⁻⁶/K": null, "thermal_expansion_along_c_at_300_K_by_PBEsol_in_10⁻⁶/K": null, "lowest_thermal_expansion_in_any_direction_at_300_K_by_PBEsol_in_10⁻⁶/K": null, "highest_thermal_expansion_in_any_direction_at_300_K_by_PBEsol_in_10⁻⁶/K": null}, "structure": {"cell": {"a": 7.821, "c": 4.984}, "sites": [["Ca", "4e", 0.1682, 0.6682, 0.4956], ["Mg", "2a", 0, 0, 0], ["Si", "4e", 0.3591, 0.8591, 0.0689], ["O", "2c", 0, 0.5, 0.8143], ["O", "4e", 0.3582, 0.8582, 0.7477], ["O", "8f", 0.0819, 0.1847, 0.7812]], "relaxed_in": "r²SCAN", "starting_structure": "a calculated one from the Materials Project"}, "notes_on_the_results": {"notes": ["Thermal expansion, quasi-harmonic to first order, in the DFT code with PBEsol, after relaxing the crystal again in that method, to 12.67 Å³ per atom. The expansion isn't settled, since some modes change so steeply with strain that the approximation fails by 300 K, as it does near a soft mode or in a very anharmonic crystal. The mode most at fault lies at 37 cm⁻¹, with 49% of its kinetic energy on Ca, and has a Grüneisen parameter of 27.0. Taken at face value it gives a mean linear coefficient of 23.4 × 10⁻⁶/K. The numbers that follow may be far off, and aren't counted as results. The phonons are frozen waves at 2 special wavevectors, in supercells of up to 48 atoms, with the crystal pulled and pushed by up to 0.8%. The wavevectors were chosen from the lattice alone, since none of the learned potentials could guide the choice.", "At 300 K the mean linear coefficient is 23.4 × 10⁻⁶/K: 18.3 across c and 33.5 along c. The mean coefficient is 18.7 at 100 K, 21.8 at 200 K, 24.2 at 400 K and 24.7 at 500 K. By 700 K its length along an axis has changed by over 1.7%, beyond which this first-order theory isn't trusted. At face value, and if the crystal stays solid, it gives 25.3 at 700 K, 25.6 at 1000 K, 25.8 at 1300 K and an average of 25.0 from 300 to 1000 K, which isn't counted as a result. The modes and the stiffness are kept as at 0 K, so a real crystal's coefficient usually rises further when hot.", "At 300 K the coefficient is the mean Grüneisen parameter, 2.68, times the heat capacity, 2.28 J/(K cm³), over three times the bulk modulus, 87.4 GPa by Reuss's bound, all at the volume that zero-point motion gives at 0 K. The first two multiply to the thermal pressure coefficient, by which the pressure rises at fixed volume: 6.13 MPa/K. The full quasi-harmonic approximation, which lets the crystal soften as it swells, runs away by 300 K. Here the full approximation takes each frequency as a straight line in the strain. In our test on seven cubic crystals, a fifth to a third of its rise over the first-order value came from that simplification.", "The lowest third of the modes, at 132 cm⁻¹ on average and with 47% of their kinetic energy on O, have a Grüneisen parameter of 4.87, and add 19.3 × 10⁻⁶/K to the mean coefficient. For the middle third (350 cm⁻¹, 63% on O) those are 0.88 and 2.8, and for the highest (787 cm⁻¹, 65% on O) 0.83 and 1.2. Each parameter may be off by 0.4 or more. No mode at these wavevectors has a negative Grüneisen parameter.", "If the cell were held, the thermal pressure would grow by 5.77 across c and 6.66 along c, in MPa/K. The compliances that turn that into strain, at the volume of 0 K, are S₁₁ + S₁₂ = 5.13, S₁₃ = −1.70 and S₃₃ = 7.98 per TPa.", "Zero-point motion changes the static crystal's volume by +0.95%, and warming to 300 K by a further +1.71%, which makes 13.01 Å³ per atom. That takes the bulk modulus from the static crystal's 91.1 GPa to 80.3. The heat capacity at 300 K is 17.6 J/(K·mol of atoms) at constant volume, and 18.6 at constant pressure.", "The calculated modes' frequencies follow, in cm⁻¹ at the volume of 0 K, with each one's Grüneisen parameter under an even pressure in brackets. At M, which stands for 50.0% of the zone: 2 × 27 (37), 2 × 65 (5.83), 2 × 79 (5.40), 2 × 93 (2.81), 2 × 98 (0.19), 2 × 127 (2.56), 2 × 152 (1.83), 2 × 154 (1.09), 2 × 189 (0.66), 2 × 198 (1.27), 2 × 214 (1.19), 2 × 224 (0.92), 2 × 242 (0.97), 2 × 262 (1.53), 2 × 263 (0.10), 2 × 268 (1.15), 2 × 305 (1.06), 2 × 312 (0.70), 2 × 317 (1.36), 2 × 391 (0.75), 2 × 437 (0.31), 2 × 446 (0.19), 2 × 469 (0.71), 2 × 497 (1.04), 2 × 511 (0.72), 2 × 551 (1.51), 2 × 585 (1.03), 2 × 612 (0.81), 2 × 656 (0.73), 2 × 837 (0.47), 2 × 887 (0.40), 2 × 908 (0.51), 2 × 935 (0.57), 2 × 978 (0.52), 2 × 979 (0.52), 2 × 1002 (0.65). At A, which stands for 50.0% of the zone: 2 × 17 (28), 2 × 61 (5.14), 2 × 75 (7.25), 2 × 100 (2.66), 2 × 117 (3.48), 2 × 118 (0.82), 2 × 148 (0.02), 2 × 154 (1.07), 2 × 172 (2.46), 2 × 180 (0.67), 2 × 187 (1.01), 2 × 210 (0.78), 2 × 225 (1.56), 2 × 255 (2.07), 2 × 273 (1.17), 2 × 276 (0.34), 2 × 303 (1.12), 2 × 319 (1.25), 2 × 327 (0.65), 2 × 376 (0.63), 2 × 441 (0.30), 2 × 448 (0.24), 2 × 469 (0.73), 2 × 490 (0.34), 2 × 506 (1.13), 2 × 548 (1.54), 2 × 592 (1.08), 2 × 603 (0.83), 2 × 653 (0.71), 2 × 837 (0.52), 2 × 890 (0.46), 2 × 908 (0.51), 2 × 940 (0.52), 2 × 968 (0.73), 2 × 1004 (0.48), 2 × 1012 (0.46).", "In DFT the crystal is stable at the wavevectors that were calculated, at the volume that it has at rest. But in the learned potentials PET-OMAD, PET-MAD and PET-OMat, which relax the structure in place of DFT, the crystal has imaginary modes of 59i, 54i and 61i cm⁻¹ at rest or under a slight strain. None of the distortions that DFT tried, frozen in with nothing relaxed, lowers its energy noticeably. If it has a very soft mode after all, DFT's wavevectors miss what that adds. Left out are defects, melting and other changes of phase, and any anharmonicity beyond the modes' shift with strain."], "on_the_method": {"caveats": ["The full quasi-harmonic approximation, which lets the crystal soften as it swells, runs away by 300 K. Here the full approximation takes each frequency as a straight line in the strain. In our test on seven cubic crystals, a fifth to a third of its rise over the first-order value came from that simplification."]}}, "run_times": {"this_calculation": ["PBEsol single point, 81 runs: from 7 s (24 atoms, 45 k-points) to 57 s (48 atoms, 16 k-points) on 4 vCPUs, summing to 38 min.", "PBEsol single point, 44 runs (48 atoms, 3×3×3 k-mesh): 10 to 25 s each on 16 vCPUs, summing to 9.6 min.", "PBEsol relaxation (24 atoms, 45 k-points, 7 steps): 49 s on 4 vCPUs (AMD EPYC).", "The learned potential PET-OMAD, relaxation, and quasi-harmonic phonons in supercells (24-atom unit cell): 4.5 min on 4 vCPUs (Intel Xeon).", "The learned potential PET-MAD, relaxation, and quasi-harmonic phonons in supercells (24-atom unit cell): 7.0 min on 4 vCPUs (Intel Xeon).", "The learned potential PET-OMat, relaxation, and quasi-harmonic phonons in supercells (24-atom unit cell): 5.5 min on 4 vCPUs (Intel Xeon).", "The learned potential PET-MAD, search for soft phonons and shears in small supercells, with nothing relaxed (24-atom unit cell, 6 irreducible q-points): 63 s on 4 vCPUs (Intel Xeon).", "The learned potential PET-OMat, search for soft phonons and shears in small supercells, with nothing relaxed (24-atom unit cell, 6 irreducible q-points): 52 s on 4 vCPUs (Intel Xeon).", "Together these used 6.4 vCPU-hours."]}}